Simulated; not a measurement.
{"material": "amorphous Ge₂Sm₂O₇ on GaN", "family": "amorphous insulators on GaN and silicon carbide", "design": {"channel": "GaN", "host": "Sm", "guest": "Ge", "share": 0.5, "nitrogen": 0}, "what": "one periodic stack of amorphous Ge₂Sm₂O₇ and GaN(0001), with two interfaces", "formula": "Ga120Sm20Ge20H18N120O79", "method": "Quenched from the melt with the learned potential PET-MAD, and partly relaxed in r²SCAN (our DFT code) with the channel's inner planes held. The barriers use this stack's line-up, HSE06 edges for the channel, and dielectric-dependent PBE0 edges for the vibrating glass. The channel is two mirrored halves, whose backs are capped with hydrogen and face each other across a gap.", "check_against_measurements": {"summary": "Barriers for holes were compared with 18 photoemission values from three groups, mostly of simple oxides on GaN. A change of insulator within one group's values was 0.63 eV off, against 1.03 eV for predicting no change, but among the metal oxides alone it was hardly better than predicting no change. Barriers for electrons failed the same check (1.6 eV off, no better than no change), and oxynitrides, the interface's own dipole and the other properties are unchecked.", "properties": {"barrier for holes": {"bar": "missed, with an error in a change of 0.63 eV, where 0.5 was allowed and predicting no change gives 1.03", "least_change_taken_as_resolved": "0.65 eV"}}, "failed": {"barrier for electrons": "an error in a change of 1.63 eV, against a bar of 0.50 and 1.60 for predicting no change"}}, "known_limit": "Against 12 measured cases on GaN and SiC, ten of this method's conduction edges were within about 0.8 eV, as often high as low. MgO's was about 3 eV too low, and that of an oxide of Al and Ti 1.5 eV too high. So a change in the barrier for electrons between insulators was no better than predicting none. Where our DFT code holds a lanthanide's 4f shell in the core, it uses pslibrary's PAW files with an added f projector. That projector was set by agreement with VASP, so a repeat in VASP isn't wholly independent.", "caveats": ["The learned potential treated Sm as Y. DFT has Sm with its 4f shell in the core, so the edges leave out any 4f levels.", "By our own rule, a cell is partly crystallised if its cations' strongest Bragg peak is over half a perfect crystal's. Glassy ones have 0.15 to 0.4 of it, and some lie between.", "The hybrid's gaps of these glasses can miss those of real films by about 2 eV either way. Silica's is 9.9 eV against a measured 8.9 (Afanas'ev and Stesmans, 2000), and MgO's barriers on GaN are 2.3 eV for holes and 0.1 for electrons, against a measured 1.2 and 2.8 (Supardan and colleagues, 2019)."], "quench_ps": 13.8, "partly_crystallised": false, "strongest_bragg_peak_of_the_cations": 0.215, "barriers_ev": {"electrons": 1.468, "holes": 1.162}, "r2scan_gap_at_one_k_point_ev": 2.011, "largest_force_left_ev_angstrom": 0.097, "structure_from_learned_potential": {"lattice_angstrom": [[9.567, 5.524, 0.0], [-9.567, 5.524, 0.0], [0.0, 0.0, 46.262]], "sites_fractional": [["Ga", 0.0011, 0.4989, 0.6041], ["Ga", 0.1661, 0.8305, 0.6068], ["Ga", 0.9995, 0.0001, 0.6074], ["Ga", 0.1697, 0.3336, 0.6078], ["Ga", 0.336, 0.6678, 0.6074], ["Ga", 0.3283, 0.165, 0.6072], ["Ga", 0.4997, 0.4983, 0.6061], ["Ga", 0.6667, 0.8322, 0.6055], ["Ga", 0.5004, 0.9963, 0.6041], ["Ga", 0.6632, 0.3321, 0.6064], ["Ga", 0.8368, 0.6667, 0.606], ["Ga", 0.8319, 0.1675, 0.6063], ["N", 0.1696, 0.6675, 0.5922], ["N", 0.3323, 0.9981, 0.5934], ["N", 0.1639, 0.167, 0.5921], ["N", 0.3353, 0.5019, 0.5932], ["N", 0.5, 0.8296, 0.5918], ["N", 0.4969, 0.3314, 0.5928], ["N", 0.6676, 0.6649, 0.5924], ["N", 0.8314, 0.0005, 0.5932], ["N", 0.6663, 0.1672, 0.5918], ["N", 0.8321, 0.4973, 0.5927], ["N", 0.002, 0.8321, 0.5925], ["N", 0.001, 0.3306, 0.5928], ["Ga", 0.1678, 0.6676, 0.5502], ["Ga", 0.3326, 0.9999, 0.5507], ["Ga", 0.1662, 0.1669, 0.5506], ["Ga", 0.3333, 0.5002, 0.5508], ["Ga", 0.4998, 0.8322, 0.55], ["Ga", 0.4993, 0.3329, 0.5506], ["Ga", 0.6666, 0.6662, 0.5503], ["Ga", 0.8336, 0.0003, 0.5507], ["Ga", 0.6672, 0.1672, 0.5501], ["Ga", 0.8328, 0.4996, 0.5503], ["Ga", 0.0005, 0.8334, 0.5506], ["Ga", 0.0005, 0.3323, 0.5505], ["N", 0.0, 0.5, 0.5365], ["N", 0.1667, 0.8333, 0.5365], ["N", 0.0, 0.0, 0.5365], ["N", 0.1667, 0.3333, 0.5365], ["N", 0.3333, 0.6667, 0.5365], ["N", 0.3333, 0.1667, 0.5365], ["N", 0.5, 0.5, 0.5365], ["N", 0.6667, 0.8333, 0.5365], ["N", 0.5, 0.0, 0.5365], ["N", 0.6667, 0.3333, 0.5365], ["N", 0.8333, 0.6667, 0.5365], ["N", 0.8333, 0.1667, 0.5365], ["Ga", 0.0, 0.5, 0.4942], ["Ga", 0.1667, 0.8333, 0.4942], ["Ga", 0.0, 0.0, 0.4942], ["Ga", 0.1667, 0.3333, 0.4942], ["Ga", 0.3333, 0.6667, 0.4942], ["Ga", 0.3333, 0.1667, 0.4942], ["Ga", 0.5, 0.5, 0.4942], ["Ga", 0.6667, 0.8333, 0.4942], ["Ga", 0.5, 0.0, 0.4942], ["Ga", 0.6667, 0.3333, 0.4942], ["Ga", 0.8333, 0.6667, 0.4942], ["Ga", 0.8333, 0.1667, 0.4942], ["N", 0.1667, 0.6667, 0.4804], ["N", 0.3333, 1.0, 0.4804], ["N", 0.1667, 0.1667, 0.4804], ["N", 0.3333, 0.5, 0.4804], ["N", 0.5, 0.8333, 0.4804], ["N", 0.5, 0.3333, 0.4804], ["N", 0.6667, 0.6667, 0.4804], ["N", 0.8333, 1.0, 0.4804], ["N", 0.6667, 0.1667, 0.4804], ["N", 0.8333, 0.5, 0.4804], ["N", 0.0, 0.8333, 0.4804], ["N", 1.0, 0.3333, 0.4804], ["Ga", 0.1667, 0.6667, 0.4381], ["Ga", 0.3333, 1.0, 0.4381], ["Ga", 0.1667, 0.1667, 0.4381], ["Ga", 0.3333, 0.5, 0.4381], ["Ga", 0.5, 0.8333, 0.4381], ["Ga", 0.5, 0.3333, 0.4381], ["Ga", 0.6667, 0.6667, 0.4381], ["Ga", 0.8333, 1.0, 0.4381], ["Ga", 0.6667, 0.1667, 0.4381], ["Ga", 0.8333, 0.5, 0.4381], ["Ga", 0.0, 0.8333, 0.4381], ["Ga", 1.0, 0.3333, 0.4381], ["N", 0.0, 0.5, 0.4242], ["N", 0.1667, 0.8333, 0.4242], ["N", 0.0, 0.0, 0.4242], ["N", 0.1667, 0.3333, 0.4242], ["N", 0.3333, 0.6667, 0.4242], ["N", 0.3333, 0.1667, 0.4242], ["N", 0.5, 0.5, 0.4242], ["N", 0.6667, 0.8333, 0.4242], ["N", 0.5, 0.0, 0.4242], ["N", 0.6667, 0.3333, 0.4242], ["N", 0.8333, 0.6667, 0.4242], ["N", 0.8333, 0.1667, 0.4242], ["Ga", 0.0, 0.5, 0.3819], ["Ga", 0.1667, 0.8333, 0.3819], ["Ga", 0.0, 0.0, 0.3819], ["Ga", 0.1667, 0.3333, 0.3819], ["Ga", 0.3333, 0.6667, 0.3819], ["Ga", 0.3333, 0.1667, 0.3819], ["Ga", 0.5, 0.5, 0.3819], ["Ga", 0.6667, 0.8333, 0.3819], ["Ga", 0.5, 0.0, 0.3819], ["Ga", 0.6667, 0.3333, 0.3819], ["Ga", 0.8333, 0.6667, 0.3819], ["Ga", 0.8333, 0.1667, 0.3819], ["N", 0.1667, 0.6667, 0.3681], ["N", 0.3333, 1.0, 0.3681], ["N", 0.1667, 0.1667, 0.3681], ["N", 0.3333, 0.5, 0.3681], ["N", 0.5, 0.8333, 0.3681], ["N", 0.5, 0.3333, 0.3681], ["N", 0.6667, 0.6667, 0.3681], ["N", 0.8333, 1.0, 0.3681], ["N", 0.6667, 0.1667, 0.3681], ["N", 0.8333, 0.5, 0.3681], ["N", 0.0, 0.8333, 0.3681], ["N", 1.0, 0.3333, 0.3681], ["H", 0.3333, 1.0, 0.346], ["H", 0.1667, 0.1667, 0.346], ["H", 0.3333, 0.5, 0.346], ["H", 0.5, 0.8333, 0.346], ["H", 0.6667, 0.6667, 0.346], ["H", 0.6667, 0.1667, 0.346], ["H", 0.8333, 0.5, 0.346], ["H", 0.0, 0.8333, 0.346], ["H", 1.0, 0.3333, 0.346], ["Ga", 0.0096, 0.4998, 0.9981], ["Ga", 0.1651, 0.8306, 0.0007], ["Ga", 0.9993, 0.9969, 0.0019], ["Ga", 0.1711, 0.3319, 0.9998], ["Ga", 0.3315, 0.6689, 0.0012], ["Ga", 0.3343, 0.1649, 0.9974], ["Ga", 0.4974, 0.4986, 0.0013], ["Ga", 0.668, 0.8333, 0.0002], ["Ga", 0.5012, 0.9959, 0.0009], ["Ga", 0.6694, 0.3337, 0.0035], ["Ga", 0.8345, 0.6651, 0.0016], ["Ga", 0.8364, 0.1653, 0.9991], ["N", 0.1648, 0.6655, 0.0152], ["N", 0.3339, 0.9981, 0.0133], ["N", 0.1689, 0.1622, 0.0137], ["N", 0.3339, 0.5029, 0.0142], ["N", 0.5027, 0.8323, 0.0145], ["N", 0.4988, 0.3308, 0.0141], ["N", 0.6673, 0.6667, 0.0141], ["N", 0.8328, 0.9997, 0.0145], ["N", 0.6704, 0.1666, 0.0139], ["N", 0.8399, 0.4988, 0.0134], ["N", 0.9989, 0.8306, 0.0148], ["N", 0.0029, 0.3309, 0.0128], ["Ga", 0.1661, 0.6664, 0.0565], ["Ga", 0.3332, 0.0001, 0.0556], ["Ga", 0.1677, 0.1661, 0.0558], ["Ga", 0.3332, 0.5006, 0.0562], ["Ga", 0.5005, 0.8331, 0.0564], ["Ga", 0.4987, 0.3323, 0.0563], ["Ga", 0.6668, 0.6672, 0.0563], ["Ga", 0.833, 0.0001, 0.0563], ["Ga", 0.6676, 0.1661, 0.0563], ["Ga", 0.8356, 0.5004, 0.0562], ["Ga", 0.0003, 0.8331, 0.0566], ["Ga", 0.0005, 0.3332, 0.0555], ["N", 0.0, 0.5, 0.07], ["N", 0.1667, 0.8333, 0.07], ["N", 0.0, 0.0, 0.07], ["N", 0.1667, 0.3333, 0.07], ["N", 0.3333, 0.6667, 0.07], ["N", 0.3333, 0.1667, 0.07], ["N", 0.5, 0.5, 0.07], ["N", 0.6667, 0.8333, 0.07], ["N", 0.5, 0.0, 0.07], ["N", 0.6667, 0.3333, 0.07], ["N", 0.8333, 0.6667, 0.07], ["N", 0.8333, 0.1667, 0.07], ["Ga", 0.0, 0.5, 0.1123], ["Ga", 0.1667, 0.8333, 0.1123], ["Ga", 0.0, 0.0, 0.1123], ["Ga", 0.1667, 0.3333, 0.1123], ["Ga", 0.3333, 0.6667, 0.1123], ["Ga", 0.3333, 0.1667, 0.1123], ["Ga", 0.5, 0.5, 0.1123], ["Ga", 0.6667, 0.8333, 0.1123], ["Ga", 0.5, 0.0, 0.1123], ["Ga", 0.6667, 0.3333, 0.1123], ["Ga", 0.8333, 0.6667, 0.1123], ["Ga", 0.8333, 0.1667, 0.1123], ["N", 0.1667, 0.6667, 0.1261], ["N", 0.3333, 1.0, 0.1261], ["N", 0.1667, 0.1667, 0.1261], ["N", 0.3333, 0.5, 0.1261], ["N", 0.5, 0.8333, 0.1261], ["N", 0.5, 0.3333, 0.1261], ["N", 0.6667, 0.6667, 0.1261], ["N", 0.8333, 1.0, 0.1261], ["N", 0.6667, 0.1667, 0.1261], ["N", 0.8333, 0.5, 0.1261], ["N", 0.0, 0.8333, 0.1261], ["N", 1.0, 0.3333, 0.1261], ["Ga", 0.1667, 0.6667, 0.1684], ["Ga", 0.3333, 1.0, 0.1684], ["Ga", 0.1667, 0.1667, 0.1684], ["Ga", 0.3333, 0.5, 0.1684], ["Ga", 0.5, 0.8333, 0.1684], ["Ga", 0.5, 0.3333, 0.1684], ["Ga", 0.6667, 0.6667, 0.1684], ["Ga", 0.8333, 1.0, 0.1684], ["Ga", 0.6667, 0.1667, 0.1684], ["Ga", 0.8333, 0.5, 0.1684], ["Ga", 0.0, 0.8333, 0.1684], ["Ga", 1.0, 0.3333, 0.1684], ["N", 0.0, 0.5, 0.1823], ["N", 0.1667, 0.8333, 0.1823], ["N", 0.0, 0.0, 0.1823], ["N", 0.1667, 0.3333, 0.1823], ["N", 0.3333, 0.6667, 0.1823], ["N", 0.3333, 0.1667, 0.1823], ["N", 0.5, 0.5, 0.1823], ["N", 0.6667, 0.8333, 0.1823], ["N", 0.5, 0.0, 0.1823], ["N", 0.6667, 0.3333, 0.1823], ["N", 0.8333, 0.6667, 0.1823], ["N", 0.8333, 0.1667, 0.1823], ["Ga", 0.0, 0.5, 0.2246], ["Ga", 0.1667, 0.8333, 0.2246], ["Ga", 0.0, 0.0, 0.2246], ["Ga", 0.1667, 0.3333, 0.2246], ["Ga", 0.3333, 0.6667, 0.2246], ["Ga", 0.3333, 0.1667, 0.2246], ["Ga", 0.5, 0.5, 0.2246], ["Ga", 0.6667, 0.8333, 0.2246], ["Ga", 0.5, 0.0, 0.2246], ["Ga", 0.6667, 0.3333, 0.2246], ["Ga", 0.8333, 0.6667, 0.2246], ["Ga", 0.8333, 0.1667, 0.2246], ["N", 0.1667, 0.6667, 0.2384], ["N", 0.3333, 1.0, 0.2384], ["N", 0.1667, 0.1667, 0.2384], ["N", 0.3333, 0.5, 0.2384], ["N", 0.5, 0.8333, 0.2384], ["N", 0.5, 0.3333, 0.2384], ["N", 0.6667, 0.6667, 0.2384], ["N", 0.8333, 1.0, 0.2384], ["N", 0.6667, 0.1667, 0.2384], ["N", 0.8333, 0.5, 0.2384], ["N", 0.0, 0.8333, 0.2384], ["N", 1.0, 0.3333, 0.2384], ["H", 0.3333, 1.0, 0.2604], ["H", 0.1667, 0.1667, 0.2604], ["H", 0.3333, 0.5, 0.2604], ["H", 0.5, 0.8333, 0.2604], ["H", 0.6667, 0.6667, 0.2604], ["H", 0.6667, 0.1667, 0.2604], ["H", 0.8333, 0.5, 0.2604], ["H", 0.0, 0.8333, 0.2604], ["H", 1.0, 0.3333, 0.2604], ["O", 0.6726, 0.7737, 0.8052], ["O", 0.3254, 0.1474, 0.6993], ["O", 0.115, 0.5261, 0.8761], ["O", 0.7563, 0.7884, 0.7498], ["O", 0.9602, 0.9069, 0.7077], ["O", 0.0881, 0.1661, 0.8047], ["O", 0.0437, 0.6322, 0.7786], ["O", 0.9639, 0.9654, 0.9629], ["O", 0.6135, 0.736, 0.8919], ["Sm", 0.1471, 0.8593, 0.7842], ["Ge", 0.8364, 0.9999, 0.946], ["O", 0.6505, 0.7991, 0.6458], ["Sm", 0.4787, 0.5185, 0.8813], ["O", 0.2838, 0.7734, 0.9127], ["O", 0.6509, 0.5212, 0.8537], ["Ge", 0.6593, 0.4943, 0.9482], ["O", 0.8948, 0.3175, 0.7133], ["Ge", 0.6982, 0.8993, 0.8747], ["Sm", 0.9865, 0.5173, 0.7354], ["O", 0.0273, 0.5105, 0.6435], ["O", 0.0774, 0.1868, 0.6928], ["O", 0.6083, 0.9321, 0.846], ["Ge", 0.7636, 0.5226, 0.8806], ["Sm", 0.7105, 0.1591, 0.7348], ["Ge", 0.9461, 0.0605, 0.7144], ["O", 0.2389, 0.3199, 0.9649], ["O", 0.2127, 0.1296, 0.8582], ["O", 0.3384, 0.2395, 0.7555], ["O", 0.3968, 0.6197, 0.8518], ["Sm", 0.9667, 0.3894, 0.9101], ["O", 0.1991, 0.59, 0.819], ["Ge", 0.7808, 0.2565, 0.7969], ["O", 0.6529, 0.5077, 0.9111], ["O", 0.7562, 0.0991, 0.7819], ["Sm", 0.4683, 0.7727, 0.8155], ["O", 0.9532, 0.3603, 0.8105], ["O", 0.881, 0.6297, 0.7225], ["O", 0.8897, 0.7021, 0.8814], ["Ge", 0.6285, 0.665, 0.774], ["O", 0.6758, 0.8553, 0.9594], ["O", 0.2188, 0.9421, 0.7422], ["O", 0.769, 0.0062, 0.7104], ["Ge", 0.6478, 0.1624, 0.6584], ["O", 0.519, 0.5006, 0.9618], ["O", 0.3704, 0.1495, 0.958], ["Sm", 0.5225, 0.3018, 0.786], ["O", 0.0968, 0.291, 0.9145], ["O", 0.8543, 0.1576, 0.9587], ["O", 0.9438, 0.5967, 0.8366], ["Ge", 0.5276, 0.1599, 0.9473], ["O", 0.1887, 0.3594, 0.6471], ["Ge", 0.2151, 0.5043, 0.8502], ["O", 0.9571, 0.8505, 0.797], ["O", 0.127, 0.8028, 0.9616], ["Sm", 0.3329, 0.332, 0.6758], ["O", 0.1946, 0.3386, 0.8524], ["Sm", 0.8356, 0.7297, 0.8333], ["Sm", 0.5664, 0.8734, 0.6823], ["Ge", 0.3397, 0.9918, 0.8304], ["O", 0.8188, 0.1915, 0.6473], ["O", 0.4254, 0.0493, 0.8626], ["O", 0.6509, 0.5268, 0.7809], ["O", 0.2998, 0.1587, 0.6456], ["Sm", 0.6601, 0.1521, 0.8701], ["O", 0.6459, 0.9819, 0.9015], ["Sm", 0.1179, 0.7356, 0.8768], ["O", 0.9994, 0.1158, 0.7501], ["O", 0.8784, 0.2093, 0.8777], ["O", 0.6482, 0.2351, 0.8205], ["O", 0.3818, 0.9047, 0.8038], ["Ge", 0.1672, 0.6837, 0.9429], ["O", 0.637, 0.3034, 0.6461], ["Ge", 0.3494, 0.1112, 0.7345], ["O", 0.1265, 0.5798, 0.6946], ["Sm", 0.9637, 0.8094, 0.9285], ["O", 0.6634, 0.3369, 0.9607], ["O", 0.7814, 0.349, 0.7658], ["O", 0.5365, 0.0193, 0.9613], ["O", 0.5151, 0.506, 0.6477], ["O", 0.5139, 0.1542, 0.7488], ["Ge", 0.0219, 0.5436, 0.811], ["O", 0.6738, 0.6898, 0.6954], ["Ge", 0.1687, 0.6579, 0.6606], ["O", 0.3609, 0.5519, 0.9183], ["Ge", 0.2655, 0.3766, 0.9296], ["O", 0.5417, 0.1716, 0.9106], ["O", 0.1597, 0.8082, 0.649], ["Ge", 0.3524, 0.5958, 0.7329], ["O", 0.3625, 0.3678, 0.8058], ["Sm", 0.3232, 0.11, 0.8969], ["O", 0.0127, 0.6235, 0.9184], ["O", 0.4588, 0.6415, 0.7675], ["Ge", 0.82, 0.7413, 0.7188], ["Ge", 0.2407, 0.2232, 0.826], ["O", 0.0617, 0.505, 0.9594], ["O", 0.3549, 0.4566, 0.7159], ["Sm", 0.4846, 0.7889, 0.9264], ["Sm", 0.0193, 0.134, 0.8782], ["O", 0.881, 0.9662, 0.9119], ["O", 0.7876, 0.3832, 0.8854], ["O", 0.3235, 0.1156, 0.8087], ["O", 0.8183, 0.6557, 0.6459], ["Sm", 0.1409, 0.983, 0.6719], ["O", 0.1669, 0.8566, 0.8355], ["O", 0.3343, 0.694, 0.6479], ["O", 0.3554, 0.3164, 0.9074], ["O", 0.5363, 0.9946, 0.6432], ["O", 0.1352, 0.9222, 0.9015], ["Sm", 0.0109, 0.3373, 0.6739], ["Sm", 0.199, 0.3111, 0.7654], ["O", 0.814, 0.6357, 0.9613], ["O", 0.1872, 0.5037, 0.7503], ["O", 0.9897, 0.9788, 0.6455], ["O", 0.4253, 0.7537, 0.7153], ["Sm", 0.8847, 0.9952, 0.7893], ["Ge", 0.673, 0.6582, 0.6579], ["O", 0.5988, 0.0953, 0.693], ["O", 0.8501, 0.9296, 0.8543], ["O", 0.3277, 0.7144, 0.9634]]}, "structure_after_r2scan": {"lattice_angstrom": [[9.567, 5.524, 0.0], [-9.567, 5.524, 0.0], [0.0, 0.0, 46.262]], "sites_fractional": [["Ga", 0.0002, 0.4999, 0.6041], ["Ga", 0.1657, 0.8326, 0.6066], ["Ga", 0.9999, 0.0019, 0.6083], ["Ga", 0.1684, 0.3341, 0.6074], ["Ga", 0.3351, 0.6685, 0.6071], ["Ga", 0.3277, 0.1666, 0.6072], ["Ga", 0.5004, 0.5009, 0.6053], ["Ga", 0.6665, 0.8345, 0.6039], ["Ga", 0.4976, 0.9968, 0.6038], ["Ga", 0.6627, 0.3341, 0.6057], ["Ga", 0.8372, 0.6682, 0.6054], ["Ga", 0.8291, 0.1674, 0.6058], ["N", 0.1687, 0.6686, 0.5921], ["N", 0.3309, 0.9997, 0.593], ["N", 0.1632, 0.1678, 0.5921], ["N", 0.3346, 0.5028, 0.5929], ["N", 0.4987, 0.8311, 0.5914], ["N", 0.4965, 0.3332, 0.5924], ["N", 0.6683, 0.6669, 0.5917], ["N", 0.8327, 0.0027, 0.5929], ["N", 0.6642, 0.1678, 0.5915], ["N", 0.8319, 0.4988, 0.5924], ["N", 0.0019, 0.8347, 0.5926], ["N", 0.9991, 0.3314, 0.5927], ["Ga", 0.1677, 0.6678, 0.5502], ["Ga", 0.3323, 0.0002, 0.5506], ["Ga", 0.1659, 0.1668, 0.5507], ["Ga", 0.3331, 0.5003, 0.5507], ["Ga", 0.4993, 0.8324, 0.5498], ["Ga", 0.499, 0.3328, 0.5504], ["Ga", 0.6668, 0.6663, 0.5499], ["Ga", 0.8344, 0.001, 0.5506], ["Ga", 0.6669, 0.1672, 0.5499], ["Ga", 0.8328, 0.4998, 0.5502], ["Ga", 0.0007, 0.8342, 0.5506], ["Ga", 0.0004, 0.3325, 0.5505], ["N", 0.0, 0.5, 0.5365], ["N", 0.1667, 0.8333, 0.5365], ["N", 0.0, 0.0, 0.5365], ["N", 0.1667, 0.3333, 0.5365], ["N", 0.3333, 0.6667, 0.5365], ["N", 0.3333, 0.1667, 0.5365], ["N", 0.5, 0.5, 0.5365], ["N", 0.6667, 0.8333, 0.5365], ["N", 0.5, 0.0, 0.5365], ["N", 0.6667, 0.3333, 0.5365], ["N", 0.8333, 0.6667, 0.5365], ["N", 0.8333, 0.1667, 0.5365], ["Ga", 0.0, 0.5, 0.4942], ["Ga", 0.1667, 0.8333, 0.4942], ["Ga", 0.0, 0.0, 0.4942], ["Ga", 0.1667, 0.3333, 0.4942], ["Ga", 0.3333, 0.6667, 0.4942], ["Ga", 0.3333, 0.1667, 0.4942], ["Ga", 0.5, 0.5, 0.4942], ["Ga", 0.6667, 0.8333, 0.4942], ["Ga", 0.5, 0.0, 0.4942], ["Ga", 0.6667, 0.3333, 0.4942], ["Ga", 0.8333, 0.6667, 0.4942], ["Ga", 0.8333, 0.1667, 0.4942], ["N", 0.1667, 0.6667, 0.4804], ["N", 0.3333, 1.0, 0.4804], ["N", 0.1667, 0.1667, 0.4804], ["N", 0.3333, 0.5, 0.4804], ["N", 0.5, 0.8333, 0.4804], ["N", 0.5, 0.3333, 0.4804], ["N", 0.6667, 0.6667, 0.4804], ["N", 0.8333, 1.0, 0.4804], ["N", 0.6667, 0.1667, 0.4804], ["N", 0.8333, 0.5, 0.4804], ["N", 0.0, 0.8333, 0.4804], ["N", 1.0, 0.3333, 0.4804], ["Ga", 0.1667, 0.6667, 0.4381], ["Ga", 0.3333, 1.0, 0.4381], ["Ga", 0.1667, 0.1667, 0.4381], ["Ga", 0.3333, 0.5, 0.4381], ["Ga", 0.5, 0.8333, 0.4381], ["Ga", 0.5, 0.3333, 0.4381], ["Ga", 0.6667, 0.6667, 0.4381], ["Ga", 0.8333, 1.0, 0.4381], ["Ga", 0.6667, 0.1667, 0.4381], ["Ga", 0.8333, 0.5, 0.4381], ["Ga", 0.0, 0.8333, 0.4381], ["Ga", 1.0, 0.3333, 0.4381], ["N", 0.0, 0.5, 0.4242], ["N", 0.1667, 0.8333, 0.4242], ["N", 0.0, 0.0, 0.4242], ["N", 0.1667, 0.3333, 0.4242], ["N", 0.3333, 0.6667, 0.4242], ["N", 0.3333, 0.1667, 0.4242], ["N", 0.5, 0.5, 0.4242], ["N", 0.6667, 0.8333, 0.4242], ["N", 0.5, 0.0, 0.4242], ["N", 0.6667, 0.3333, 0.4242], ["N", 0.8333, 0.6667, 0.4242], ["N", 0.8333, 0.1667, 0.4242], ["Ga", 0.0, 0.5, 0.3819], ["Ga", 0.1667, 0.8333, 0.3819], ["Ga", 0.0, 0.0, 0.3819], ["Ga", 0.1667, 0.3333, 0.3819], ["Ga", 0.3333, 0.6667, 0.3819], ["Ga", 0.3333, 0.1667, 0.3819], ["Ga", 0.5, 0.5, 0.3819], ["Ga", 0.6667, 0.8333, 0.3819], ["Ga", 0.5, 0.0, 0.3819], ["Ga", 0.6667, 0.3333, 0.3819], ["Ga", 0.8333, 0.6667, 0.3819], ["Ga", 0.8333, 0.1667, 0.3819], ["N", 0.1667, 0.6667, 0.3681], ["N", 0.3333, 1.0, 0.3681], ["N", 0.1667, 0.1667, 0.3681], ["N", 0.3333, 0.5, 0.3681], ["N", 0.5, 0.8333, 0.3681], ["N", 0.5, 0.3333, 0.3681], ["N", 0.6667, 0.6667, 0.3681], ["N", 0.8333, 1.0, 0.3681], ["N", 0.6667, 0.1667, 0.3681], ["N", 0.8333, 0.5, 0.3681], ["N", 0.0, 0.8333, 0.3681], ["N", 1.0, 0.3333, 0.3681], ["H", 0.3333, 1.0, 0.346], ["H", 0.1667, 0.1667, 0.346], ["H", 0.3333, 0.5, 0.346], ["H", 0.5, 0.8333, 0.346], ["H", 0.6667, 0.6667, 0.346], ["H", 0.6667, 0.1667, 0.346], ["H", 0.8333, 0.5, 0.346], ["H", 0.0, 0.8333, 0.346], ["H", 1.0, 0.3333, 0.346], ["Ga", 0.0093, 0.5014, 0.9986], ["Ga", 0.1639, 0.8326, 0.0009], ["Ga", 0.9983, 0.9986, 0.001], ["Ga", 0.1716, 0.3321, 0.0003], ["Ga", 0.3298, 0.6698, 0.0012], ["Ga", 0.3352, 0.1663, 0.9974], ["Ga", 0.4965, 0.4999, 0.0012], ["Ga", 0.6682, 0.8342, 1.0], ["Ga", 0.5005, 0.9954, 0.0015], ["Ga", 0.67, 0.3356, 0.0043], ["Ga", 0.8336, 0.6649, 0.0023], ["Ga", 0.8357, 0.1672, 0.9988], ["N", 0.1643, 0.6677, 0.0155], ["N", 0.3339, 0.9991, 0.0135], ["N", 0.1687, 0.1616, 0.0138], ["N", 0.3336, 0.5043, 0.0144], ["N", 0.5025, 0.832, 0.0145], ["N", 0.4991, 0.3324, 0.0141], ["N", 0.6668, 0.6676, 0.0143], ["N", 0.8325, 0.0016, 0.0142], ["N", 0.6701, 0.1677, 0.0141], ["N", 0.8403, 0.4996, 0.0142], ["N", 0.9975, 0.8327, 0.0147], ["N", 0.003, 0.3316, 0.0128], ["Ga", 0.166, 0.6667, 0.0566], ["Ga", 0.3331, 0.0002, 0.0557], ["Ga", 0.1674, 0.1657, 0.0558], ["Ga", 0.3333, 0.501, 0.0563], ["Ga", 0.5004, 0.8328, 0.0564], ["Ga", 0.4984, 0.3325, 0.0563], ["Ga", 0.6665, 0.6674, 0.0563], ["Ga", 0.8331, 0.0003, 0.0561], ["Ga", 0.6677, 0.1662, 0.0564], ["Ga", 0.8357, 0.5006, 0.0565], ["Ga", 0.0001, 0.8337, 0.0565], ["Ga", 0.0004, 0.3332, 0.0555], ["N", 0.0, 0.5, 0.07], ["N", 0.1667, 0.8333, 0.07], ["N", 0.0, 0.0, 0.07], ["N", 0.1667, 0.3333, 0.07], ["N", 0.3333, 0.6667, 0.07], ["N", 0.3333, 0.1667, 0.07], ["N", 0.5, 0.5, 0.07], ["N", 0.6667, 0.8333, 0.07], ["N", 0.5, 0.0, 0.07], ["N", 0.6667, 0.3333, 0.07], ["N", 0.8333, 0.6667, 0.07], ["N", 0.8333, 0.1667, 0.07], ["Ga", 0.0, 0.5, 0.1123], ["Ga", 0.1667, 0.8333, 0.1123], ["Ga", 0.0, 0.0, 0.1123], ["Ga", 0.1667, 0.3333, 0.1123], ["Ga", 0.3333, 0.6667, 0.1123], ["Ga", 0.3333, 0.1667, 0.1123], ["Ga", 0.5, 0.5, 0.1123], ["Ga", 0.6667, 0.8333, 0.1123], ["Ga", 0.5, 0.0, 0.1123], ["Ga", 0.6667, 0.3333, 0.1123], ["Ga", 0.8333, 0.6667, 0.1123], ["Ga", 0.8333, 0.1667, 0.1123], ["N", 0.1667, 0.6667, 0.1261], ["N", 0.3333, 1.0, 0.1261], ["N", 0.1667, 0.1667, 0.1261], ["N", 0.3333, 0.5, 0.1261], ["N", 0.5, 0.8333, 0.1261], ["N", 0.5, 0.3333, 0.1261], ["N", 0.6667, 0.6667, 0.1261], ["N", 0.8333, 1.0, 0.1261], ["N", 0.6667, 0.1667, 0.1261], ["N", 0.8333, 0.5, 0.1261], ["N", 0.0, 0.8333, 0.1261], ["N", 1.0, 0.3333, 0.1261], ["Ga", 0.1667, 0.6667, 0.1684], ["Ga", 0.3333, 1.0, 0.1684], ["Ga", 0.1667, 0.1667, 0.1684], ["Ga", 0.3333, 0.5, 0.1684], ["Ga", 0.5, 0.8333, 0.1684], ["Ga", 0.5, 0.3333, 0.1684], ["Ga", 0.6667, 0.6667, 0.1684], ["Ga", 0.8333, 1.0, 0.1684], ["Ga", 0.6667, 0.1667, 0.1684], ["Ga", 0.8333, 0.5, 0.1684], ["Ga", 0.0, 0.8333, 0.1684], ["Ga", 1.0, 0.3333, 0.1684], ["N", 0.0, 0.5, 0.1823], ["N", 0.1667, 0.8333, 0.1823], ["N", 0.0, 0.0, 0.1823], ["N", 0.1667, 0.3333, 0.1823], ["N", 0.3333, 0.6667, 0.1823], ["N", 0.3333, 0.1667, 0.1823], ["N", 0.5, 0.5, 0.1823], ["N", 0.6667, 0.8333, 0.1823], ["N", 0.5, 0.0, 0.1823], ["N", 0.6667, 0.3333, 0.1823], ["N", 0.8333, 0.6667, 0.1823], ["N", 0.8333, 0.1667, 0.1823], ["Ga", 0.0, 0.5, 0.2246], ["Ga", 0.1667, 0.8333, 0.2246], ["Ga", 0.0, 0.0, 0.2246], ["Ga", 0.1667, 0.3333, 0.2246], ["Ga", 0.3333, 0.6667, 0.2246], ["Ga", 0.3333, 0.1667, 0.2246], ["Ga", 0.5, 0.5, 0.2246], ["Ga", 0.6667, 0.8333, 0.2246], ["Ga", 0.5, 0.0, 0.2246], ["Ga", 0.6667, 0.3333, 0.2246], ["Ga", 0.8333, 0.6667, 0.2246], ["Ga", 0.8333, 0.1667, 0.2246], ["N", 0.1667, 0.6667, 0.2384], ["N", 0.3333, 1.0, 0.2384], ["N", 0.1667, 0.1667, 0.2384], ["N", 0.3333, 0.5, 0.2384], ["N", 0.5, 0.8333, 0.2384], ["N", 0.5, 0.3333, 0.2384], ["N", 0.6667, 0.6667, 0.2384], ["N", 0.8333, 1.0, 0.2384], ["N", 0.6667, 0.1667, 0.2384], ["N", 0.8333, 0.5, 0.2384], ["N", 0.0, 0.8333, 0.2384], ["N", 1.0, 0.3333, 0.2384], ["H", 0.3333, 1.0, 0.2604], ["H", 0.1667, 0.1667, 0.2604], ["H", 0.3333, 0.5, 0.2604], ["H", 0.5, 0.8333, 0.2604], ["H", 0.6667, 0.6667, 0.2604], ["H", 0.6667, 0.1667, 0.2604], ["H", 0.8333, 0.5, 0.2604], ["H", 0.0, 0.8333, 0.2604], ["H", 1.0, 0.3333, 0.2604], ["O", 0.6703, 0.7876, 0.8057], ["O", 0.3534, 0.1757, 0.6987], ["O", 0.113, 0.5292, 0.8765], ["O", 0.7285, 0.7898, 0.7474], ["O", 0.9589, 0.9165, 0.7115], ["O", 0.0987, 0.1831, 0.8135], ["O", 0.0505, 0.6458, 0.7788], ["O", 0.9641, 0.9762, 0.9617], ["O", 0.6244, 0.7349, 0.8901], ["Sm", 0.1463, 0.8799, 0.7813], ["Ge", 0.832, 0.0047, 0.9452], ["O", 0.6546, 0.8081, 0.6437], ["Sm", 0.4743, 0.5107, 0.8791], ["O", 0.2828, 0.7953, 0.9143], ["O", 0.648, 0.5022, 0.853], ["Ge", 0.6568, 0.4923, 0.9486], ["O", 0.8952, 0.327, 0.7151], ["Ge", 0.7148, 0.9057, 0.876], ["Sm", 0.9866, 0.5346, 0.7343], ["O", 0.0242, 0.5121, 0.6435], ["O", 0.0882, 0.1952, 0.6973], ["O", 0.6339, 0.9477, 0.8459], ["Ge", 0.7642, 0.5175, 0.8803], ["Sm", 0.7059, 0.1617, 0.736], ["Ge", 0.9548, 0.0737, 0.7197], ["O", 0.2441, 0.3204, 0.9662], ["O", 0.265, 0.1618, 0.8605], ["O", 0.3376, 0.2583, 0.7563], ["O", 0.398, 0.6495, 0.8558], ["Sm", 0.9694, 0.3838, 0.9118], ["O", 0.2038, 0.5813, 0.818], ["Ge", 0.7784, 0.2641, 0.7976], ["O", 0.6634, 0.5158, 0.9117], ["O", 0.7394, 0.1003, 0.7838], ["Sm", 0.4681, 0.7921, 0.8165], ["O", 0.9605, 0.3611, 0.8057], ["O", 0.8616, 0.6328, 0.7216], ["O", 0.8876, 0.6962, 0.8792], ["Ge", 0.6272, 0.678, 0.7752], ["O", 0.677, 0.8556, 0.9593], ["O", 0.2142, 0.9644, 0.7371], ["O", 0.7824, 0.0245, 0.7106], ["Ge", 0.6393, 0.1645, 0.6576], ["O", 0.5184, 0.5035, 0.9617], ["O", 0.3785, 0.1476, 0.9585], ["Sm", 0.5369, 0.3226, 0.7871], ["O", 0.1009, 0.2787, 0.916], ["O", 0.8495, 0.1626, 0.9579], ["O", 0.9506, 0.59, 0.8353], ["Ge", 0.5396, 0.1615, 0.9486], ["O", 0.1834, 0.3572, 0.6465], ["Ge", 0.2233, 0.5174, 0.8522], ["O", 0.9458, 0.8613, 0.7924], ["O", 0.1235, 0.8096, 0.962], ["Sm", 0.3417, 0.3505, 0.6763], ["O", 0.2299, 0.3647, 0.8571], ["Sm", 0.834, 0.7169, 0.8291], ["Sm", 0.5755, 0.881, 0.683], ["Ge", 0.3187, 0.0009, 0.8327], ["O", 0.8078, 0.185, 0.6465], ["O", 0.4028, 0.0112, 0.8649], ["O", 0.6736, 0.5584, 0.786], ["O", 0.3044, 0.1633, 0.6456], ["Sm", 0.6618, 0.1509, 0.8697], ["O", 0.647, 0.98, 0.9019], ["Sm", 0.1212, 0.7463, 0.8754], ["O", 0.9964, 0.1322, 0.7556], ["O", 0.8865, 0.2022, 0.8766], ["O", 0.653, 0.2463, 0.8224], ["O", 0.3597, 0.9108, 0.8058], ["Ge", 0.1639, 0.6912, 0.9435], ["O", 0.6407, 0.3118, 0.6455], ["Ge", 0.3532, 0.1349, 0.7345], ["O", 0.1302, 0.596, 0.6945], ["Sm", 0.9433, 0.8013, 0.9273], ["O", 0.6671, 0.3389, 0.9616], ["O", 0.7701, 0.3591, 0.7678], ["O", 0.5409, 0.017, 0.9623], ["O", 0.521, 0.5169, 0.6463], ["O", 0.5085, 0.1622, 0.7504], ["Ge", 0.0314, 0.5453, 0.8091], ["O", 0.6741, 0.7087, 0.693], ["Ge", 0.1676, 0.6609, 0.6598], ["O", 0.3507, 0.5465, 0.9178], ["Ge", 0.2701, 0.3739, 0.9306], ["O", 0.5569, 0.1747, 0.9121], ["O", 0.1613, 0.8125, 0.6483], ["Ge", 0.3568, 0.6146, 0.7342], ["O", 0.3792, 0.3945, 0.8084], ["Sm", 0.3261, 0.1009, 0.9027], ["O", 0.0144, 0.6305, 0.9183], ["O", 0.4512, 0.6377, 0.7696], ["Ge", 0.8098, 0.7522, 0.719], ["Ge", 0.2661, 0.2473, 0.8286], ["O", 0.0575, 0.5101, 0.9599], ["O", 0.367, 0.4843, 0.7157], ["Sm", 0.4807, 0.7855, 0.9252], ["Sm", 0.0385, 0.1275, 0.8773], ["O", 0.8688, 0.9651, 0.9106], ["O", 0.7948, 0.3836, 0.8857], ["O", 0.3315, 0.1354, 0.8095], ["O", 0.8223, 0.6625, 0.6452], ["Sm", 0.1493, 0.9914, 0.675], ["O", 0.1384, 0.8783, 0.8346], ["O", 0.3317, 0.6914, 0.6473], ["O", 0.3708, 0.3196, 0.9111], ["O", 0.5235, 0.9973, 0.6431], ["O", 0.1118, 0.9362, 0.8987], ["Sm", 0.0008, 0.3279, 0.6741], ["Sm", 0.2002, 0.3365, 0.7698], ["O", 0.8109, 0.6301, 0.9627], ["O", 0.1891, 0.5233, 0.7502], ["O", 0.9954, 0.9888, 0.6466], ["O", 0.4316, 0.7783, 0.719], ["Sm", 0.8799, 0.0161, 0.8003], ["Ge", 0.6784, 0.6696, 0.6563], ["O", 0.6003, 0.104, 0.6926], ["O", 0.8602, 0.9295, 0.8527], ["O", 0.3221, 0.7148, 0.9636]]}, "definitions": "The barrier for holes is the channel's valence edge less the insulator's, and that for electrons is the insulator's conduction edge less the channel's. By our own rule, the glass's valence edge passes over one filled level for every 20 anions, which in oxides usually puts it 0.2 to 0.7 eV under the highest, and with nitrogen can put it further. Its conduction edge passes over up to as many empty levels that are spread over fewer than ten atoms.", "run_times": ["r²SCAN and HSE06 on the channel's crystal in our DFT code (4 atoms): 11 s on 16 vCPUs (Intel Xeon).", "melt, quench and vibrations of the glass with PET-MAD, 6 runs (99 atoms): 1,603 to 1,769 s each on 4 vCPUs (AMD EPYC).", "r²SCAN relaxation of the glass in our DFT code, 6 runs (99 atoms): 178 to 341 s each on 16 vCPUs (AMD EPYC, Intel Xeon).", "levels of the glass in our DFT code, once with HSE06 and twice with dielectric-dependent PBE0, 6 runs (99 atoms): 287 to 642 s each on 16 vCPUs (AMD EPYC, Intel Xeon).", "melt and quench of the insulator on the channel with PET-MAD, 10 runs (287 atoms): 807 to 1,542 s each on 16 vCPUs (AMD EPYC, Intel Xeon).", "r²SCAN relaxation of the stack in our DFT code, 10 runs (377 atoms): 390 to 853 s each on 16 vCPUs (AMD EPYC, Intel Xeon)."]}